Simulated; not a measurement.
{"material": "amorphous SiO₂/largely crystalline HfO₂ with an oxide layer of 50% Li and 50% Nb", "family": "dipole layers between amorphous silica and largely crystalline hafnia", "design": {"dopant": "Li", "codopant": "Nb", "share": 50}, "added_cations_1e14_per_cm2": {"Li": 3.63, "Nb": 3.63}, "method": "Learned potentials made this structure. NEP89 quenched the two films, and PET-MAD relaxed them, and then, with every mass set to 25 u, melted the middle of the stack at 5000 K, held it at 3200 K for 4.5 ps, cooled it to 1400 K in 9 ps and then to 100 K, and relaxed it. r²SCAN at 500 eV (PAW, Γ point, dipole correction) then relaxed it for up to 12 steps, towards 0.12 eV/Å. Atoms tagged 0 stayed where the potentials put them, and those tagged 2 moved as one body. The undoped stacks' and crystalline oxides' values were calculated beforehand in the DFT code, with the same PAW files. A threshold shift is the vacuum step of a blank, which is the same stack with a layer of HfO₂, less this stack's.", "check_against_measurements": "This method missed its check: for six elements, differences between mean shifts were 0.32 V off, where 0.25 was allowed and predicting no change gives 0.44. That supports a large change's direction, and not its size. The other quantities are unchecked. No measured shift was compared for Li. No measured shift was compared for Nb.", "limits": "There is no silicon channel, gate metal or fixed charge, and the layer was put at the interface by hand. The potentials have no explicit long-range electrostatics. PET-MAD's energies favour large dipoles more than r²SCAN's do, so it probably exaggerates differences between layers. The slab's free faces can set its gap. The melt's height is fixed by an assumed volume for each oxide, which the added thickness mostly repeats.", "note": "This is one small glass. Its step scatters from glass to glass by 0.6 to 1.2 V, depending on the layer, so only the mean of many is a prediction. A state's shares are as the DFT code divides it among the atoms, and another division would give other shares.", "zero_of_the_shifts": "The blank only adds HfO₂ to HfO₂, which should shift nothing, yet its vacuum step lies 0.26 ± 0.05 V from that of the stack with no layer, for an unknown cause. So the zero of these shifts is unsure by about that much, and those from the blank were mostly more negative than the measured ones.", "threshold_shift_of_all_cells_V": {"mean": -0.575, "standard_error": 0.079, "cells": 125, "mean_from_the_stack_with_no_layer": -0.315}, "r2SCAN": {"vacuum_step_hafnia_less_silica_eV": -0.361, "slab_gap_eV": 3.765, "highest_filled_state_shares": {"Si": 0.04, "O": 0.93, "Hf": 0.0, "Nb": 0.0, "Li": 0.03}, "lowest_empty_state_shares": {"Si": 0.01, "O": 0.33, "Hf": 0.06, "Nb": 0.59, "Li": 0.01}, "threshold_shift_V": -0.035, "largest_force_left_eV_per_angstrom": 0.108, "dopants": {"Li": {"effective_coordination_number": 3.5, "oxygen_bond_angstrom": 1.955, "share_of_its_oxygens_on_Si": 0.5, "share_of_its_oxygens_on_Hf": 0.43}, "Nb": {"effective_coordination_number": 4.69, "oxygen_bond_angstrom": 1.92, "share_of_its_oxygens_on_Si": 0.32, "share_of_its_oxygens_on_Hf": 0.47}}, "Si_O_Si_bridges": 39, "oxygens_on_one_Si": 18, "O_O_bonds": 0}, "structure_from_the_learned_potentials": {"cell_angstrom": [10.5, 10.5, 30.0], "elements": "Si O O Si Si Si Si O O Si Si O Si O O O O O O Si O O Si O O O O Si O Si O Si O O O O O O Si O O O Si O Si O Si Si O Si O Si Si O O Si O O O O O O O Si O Si O O O O O O O O O O Hf O O O O O O Hf Hf O Hf Hf Hf Hf O Hf O O Hf Hf Hf O O O O O O Hf Hf O O O O O O O Hf O O Hf O O O O O Hf O Hf O O O O O O O Hf O Hf O Hf Hf O O O Hf O Hf Hf Nb O Li O Nb O O O Nb O Li O Nb O Li O Li O O O", "tags": "11100111110010101000110110011010100010101011100001110010100110110111010111121121121111111211121121112122112111212211122121112212122112112111221111111111111111111111", "positions_angstrom": [[6.057, 1.629, 18.308], [4.325, 4.76, 10.876], [4.572, 9.44, 12.865], [3.596, 3.694, 6.85], [5.059, 10.08, 8.67], [8.326, 3.574, 12.658], [0.345, 6.827, 16.466], [8.843, 0.004, 12.0], [5.82, 0.037, 18.084], [1.393, 9.938, 12.992], [6.963, 6.134, 8.437], [6.933, 4.547, 8.728], [9.802, 9.624, 11.063], [4.485, 0.013, 5.459], [7.197, 2.702, 13.437], [4.47, 0.942, 7.973], [2.465, 0.342, 12.18], [0.477, 1.61, 8.117], [4.698, 9.013, 7.522], [1.615, 8.083, 7.308], [4.447, 2.022, 13.094], [10.242, 5.813, 9.577], [4.222, 6.594, 6.802], [0.561, 4.636, 11.819], [7.999, 3.68, 11.054], [10.227, 4.294, 7.459], [6.672, 10.283, 8.836], [4.858, 8.876, 11.38], [6.955, 0.07, 13.525], [5.058, 1.201, 6.456], [8.581, 4.924, 13.49], [3.952, 9.093, 6.058], [10.238, 0.166, 9.951], [4.401, 7.62, 5.522], [2.312, 8.982, 6.099], [0.42, 6.954, 7.236], [10.481, 6.694, 14.886], [8.428, 6.353, 7.734], [4.325, 3.42, 9.966], [5.656, 6.439, 7.545], [1.965, 8.908, 14.093], [4.059, 3.789, 8.397], [3.109, 1.829, 12.189], [3.329, 2.331, 10.672], [7.234, 3.283, 9.674], [4.502, 2.638, 6.006], [7.608, 0.792, 7.937], [0.862, 3.185, 7.934], [8.03, 2.126, 8.809], [7.585, 7.834, 10.954], [10.388, 5.311, 19.634], [0.978, 5.061, 10.308], [9.959, 5.845, 7.975], [2.048, 3.235, 6.833], [8.954, 8.452, 10.347], [10.395, 0.1, 8.37], [6.921, 6.897, 9.841], [1.39, 3.783, 9.36], [3.802, 5.15, 6.201], [4.376, 9.798, 10.106], [6.566, 9.172, 15.608], [8.996, 0.065, 7.508], [0.676, 3.969, 14.562], [3.477, 6.048, 11.466], [0.916, 9.347, 8.109], [0.57, 3.549, 13.016], [5.785, 2.676, 10.088], [0.323, 0.376, 13.78], [6.688, 1.162, 6.621], [2.181, 6.109, 10.456], [2.917, 7.122, 7.717], [7.888, 7.22, 12.386], [3.85, 10.112, 20.577], [4.172, 9.026, 15.845], [6.181, 5.792, 18.328], [6.748, 0.075, 24.541], [2.804, 1.787, 18.864], [7.282, 6.604, 15.713], [8.678, 5.852, 22.901], [9.178, 3.974, 17.292], [8.772, 1.122, 15.559], [9.942, 3.811, 22.159], [4.485, 6.296, 16.354], [9.372, 8.476, 18.636], [4.413, 4.523, 17.27], [4.358, 7.384, 11.142], [2.727, 9.012, 19.44], [5.052, 6.609, 19.97], [0.217, 2.142, 21.133], [5.276, 5.652, 23.41], [1.234, 5.582, 16.981], [5.575, 2.115, 21.656], [9.602, 10.278, 17.686], [3.589, 9.243, 23.369], [6.744, 9.851, 19.8], [10.314, 5.746, 21.553], [7.615, 7.43, 22.194], [1.572, 3.24, 19.816], [9.729, 2.203, 19.3], [7.33, 8.403, 18.277], [6.66, 4.653, 24.384], [2.544, 3.433, 17.52], [0.38, 7.353, 22.664], [5.508, 9.694, 23.35], [0.501, 4.181, 18.201], [6.266, 8.185, 20.759], [7.422, 2.518, 22.451], [6.121, 5.895, 21.591], [3.916, 4.965, 19.543], [3.362, 7.468, 20.877], [2.0, 2.315, 22.285], [0.717, 8.585, 19.741], [2.752, 0.387, 22.113], [6.074, 7.722, 23.521], [5.528, 4.788, 13.603], [5.649, 7.875, 16.894], [4.372, 8.031, 18.555], [6.394, 0.107, 21.733], [4.634, 3.939, 22.387], [8.704, 9.844, 20.087], [3.522, 6.383, 23.912], [2.954, 3.967, 21.253], [2.649, 10.426, 17.944], [8.566, 6.805, 14.168], [8.557, 9.109, 22.812], [9.901, 0.643, 22.256], [1.071, 8.24, 16.856], [8.913, 2.239, 24.49], [7.426, 1.958, 17.534], [1.849, 5.478, 21.878], [4.469, 1.129, 22.937], [7.629, 5.183, 17.057], [3.929, 2.261, 20.443], [8.19, 0.768, 23.371], [0.568, 9.036, 11.897], [10.182, 9.119, 21.576], [8.315, 3.894, 23.586], [9.091, 7.39, 20.699], [1.552, 0.696, 20.283], [6.491, 1.658, 19.87], [2.472, 7.511, 22.668], [1.467, 9.442, 22.417], [2.326, 9.63, 15.983], [2.018, 2.843, 15.52], [5.541, 3.202, 14.307], [8.998, 8.86, 14.46], [1.576, 7.016, 13.633], [6.216, 4.024, 16.237], [5.414, 10.173, 14.498], [4.739, 2.482, 17.995], [9.707, 2.687, 12.77], [3.793, 3.788, 15.37], [9.357, 1.602, 17.507], [9.43, 6.833, 17.346], [7.037, 0.309, 11.648], [6.482, 9.006, 11.215], [8.921, 0.095, 14.01], [3.008, 6.034, 12.979], [4.075, 5.745, 14.449], [5.502, 1.258, 15.413], [7.065, 0.394, 16.398], [0.578, 2.211, 16.956], [2.516, 0.967, 15.314], [1.979, 2.712, 12.974]]}, "structure_after_r2SCAN": {"cell_angstrom": [10.5, 10.5, 30.0], "elements": "Si O O Si Si Si Si O O Si Si O Si O O O O O O Si O O Si O O O O Si O Si O Si O O O O O O Si O O O Si O Si O Si Si O Si O Si Si O O Si O O O O O O O Si O Si O O O O O O O O O O Hf O O O O O O Hf Hf O Hf Hf Hf Hf O Hf O O Hf Hf Hf O O O O O O Hf Hf O O O O O O O Hf O O Hf O O O O O Hf O Hf O O O O O O O Hf O Hf O Hf Hf O O O Hf O Hf Hf Nb O Li O Nb O O O Nb O Li O Nb O Li O Li O O O", "tags": "11100111110010101000110110011010100010101011100001110010100110110111010111121121121111111211121121112122112111212211122121112212122112112111221111111111111111111111", "positions_angstrom": [[5.9, 1.104, 18.19], [4.254, 4.639, 10.886], [4.478, 9.266, 12.807], [3.596, 3.694, 6.85], [5.059, 10.08, 8.67], [8.284, 3.404, 12.609], [0.264, 6.446, 16.356], [8.765, -0.097, 11.977], [5.715, -0.489, 17.928], [1.332, 9.776, 12.929], [6.963, 6.134, 8.437], [6.933, 4.547, 8.728], [9.734, 9.562, 11.016], [4.485, 0.013, 5.459], [7.173, 2.42, 13.286], [4.47, 0.942, 7.973], [2.401, 0.17, 12.097], [0.477, 1.61, 8.117], [4.698, 9.013, 7.522], [1.615, 8.083, 7.308], [4.417, 1.765, 12.982], [10.222, 5.793, 9.584], [4.222, 6.594, 6.802], [0.564, 4.575, 11.838], [7.971, 3.662, 11.029], [10.227, 4.294, 7.459], [6.672, 10.283, 8.836], [4.825, 8.761, 11.322], [6.912, -0.241, 13.558], [5.058, 1.201, 6.456], [8.459, 4.719, 13.518], [3.952, 9.093, 6.058], [10.189, 0.139, 9.944], [4.401, 7.62, 5.522], [2.312, 8.982, 6.099], [0.42, 6.954, 7.236], [10.401, 6.385, 14.774], [8.428, 6.353, 7.734], [4.296, 3.331, 9.942], [5.656, 6.439, 7.545], [1.862, 8.672, 13.978], [4.059, 3.789, 8.397], [3.071, 1.644, 12.084], [3.317, 2.182, 10.578], [7.212, 3.271, 9.656], [4.502, 2.638, 6.006], [7.608, 0.792, 7.937], [0.862, 3.185, 7.934], [8.03, 2.126, 8.809], [7.555, 7.761, 10.972], [10.255, 4.858, 19.528], [0.95, 5.034, 10.323], [9.959, 5.845, 7.975], [2.048, 3.235, 6.833], [8.89, 8.386, 10.31], [10.395, 0.1, 8.37], [6.88, 6.841, 9.857], [1.39, 3.783, 9.36], [3.802, 5.15, 6.201], [4.363, 9.737, 10.085], [6.483, 8.728, 15.491], [8.996, 0.065, 7.508], [0.642, 3.667, 14.535], [3.458, 5.957, 11.452], [0.916, 9.347, 8.109], [0.557, 3.389, 12.953], [5.773, 2.633, 10.055], [0.276, 0.22, 13.729], [6.688, 1.162, 6.621], [2.147, 6.086, 10.473], [2.917, 7.122, 7.717], [7.856, 7.107, 12.391], [3.689, 9.544, 20.497], [4.081, 8.616, 15.735], [6.075, 5.222, 18.298], [6.572, -0.477, 24.438], [2.62, 1.315, 18.732], [7.134, 6.215, 15.692], [8.502, 5.299, 22.798], [9.087, 3.515, 17.231], [8.705, 0.91, 15.477], [9.766, 3.259, 22.056], [4.377, 5.836, 16.321], [9.227, 8.053, 18.5], [4.341, 4.053, 17.214], [4.359, 7.263, 11.073], [2.572, 8.484, 19.335], [4.891, 6.087, 19.874], [0.046, 1.595, 21.058], [5.1, 5.1, 23.307], [1.141, 5.211, 16.898], [5.388, 1.571, 21.557], [9.351, 9.856, 17.557], [3.412, 8.691, 23.266], [6.561, 9.316, 19.704], [10.134, 5.201, 21.464], [7.439, 6.878, 22.092], [1.389, 2.736, 19.704], [9.529, 1.686, 19.263], [7.176, 7.876, 18.175], [6.484, 4.101, 24.281], [2.447, 3.052, 17.429], [0.204, 6.8, 22.562], [5.332, 9.142, 23.247], [0.424, 3.788, 18.095], [6.097, 7.645, 20.66], [7.246, 1.966, 22.348], [5.93, 5.345, 21.485], [3.765, 4.433, 19.464], [3.177, 6.925, 20.768], [1.824, 1.762, 22.182], [0.528, 8.092, 19.616], [2.576, -0.166, 22.01], [5.898, 7.17, 23.418], [5.451, 4.481, 13.599], [5.546, 7.453, 16.788], [4.246, 7.545, 18.47], [6.218, -0.445, 21.63], [4.458, 3.386, 22.284], [8.518, 9.309, 19.992], [3.346, 5.831, 23.81], [2.78, 3.425, 21.153], [2.55, 9.946, 17.866], [8.453, 6.6, 14.187], [8.381, 8.557, 22.709], [9.725, 0.091, 22.153], [0.983, 7.858, 16.763], [8.737, 1.686, 24.387], [7.284, 1.5, 17.476], [1.673, 4.925, 21.775], [4.292, 0.577, 22.834], [7.534, 4.758, 17.001], [3.737, 1.704, 20.337], [8.014, 0.215, 23.268], [0.486, 8.922, 11.816], [10.004, 8.56, 21.484], [8.138, 3.342, 23.483], [8.913, 6.85, 20.618], [1.404, 0.185, 20.169], [6.286, 1.097, 19.766], [2.296, 6.958, 22.565], [1.291, 8.889, 22.314], [2.255, 9.249, 15.897], [1.936, 2.449, 15.458], [5.519, 2.874, 14.238], [8.999, 8.633, 14.513], [1.474, 6.8, 13.511], [6.168, 3.593, 16.143], [5.323, 9.831, 14.475], [4.584, 1.964, 17.889], [9.693, 2.57, 12.638], [3.731, 3.345, 15.298], [9.222, 1.221, 17.455], [9.327, 6.408, 17.198], [6.941, 0.254, 11.726], [6.447, 8.93, 11.217], [8.862, -0.155, 13.973], [3.016, 5.925, 12.97], [3.962, 5.358, 14.431], [5.439, 0.909, 15.371], [7.073, -0.131, 16.362], [0.522, 1.756, 16.955], [2.503, 0.588, 15.251], [1.958, 2.55, 12.856]]}, "run_times": ["melt and quench of 2 cells with the learned potential PET-MAD, 64 runs (164 atoms): 2,127 to 5,883 s each on 4 vCPUs (AMD EPYC, Intel Xeon).", "r²SCAN relaxation, 125 runs (164 atoms): 100 to 627 s each on 16 vCPUs (AMD EPYC, Intel Xeon).", "HSE06 single point, 4 runs (164 atoms): 667 to 823 s each on 16 vCPUs (AMD EPYC, Intel Xeon)."]}